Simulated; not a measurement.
{"formula": "Sc2V4Zn3N3", "space_group": "C2/c", "property": "orbital make-up of the electronic states", "method": {"name": "r²SCAN, with Löwdin's projections of the states", "program": "our DFT code", "known_error": "In our tests on 61 crystals, our DFT code and VASP agreed within 0.05 eV on a centre and 1 point on a share nine times in ten, but another choice of orbitals often changes a share by 10 to 60% of itself, and typically moves a centre by 0.1 eV, or by 0.3 for an early metal's d and 0.7 for a metal's p."}, "notes": ["Our DFT code projects the states on free atoms' orbitals, made orthogonal by Löwdin's method, and our own script averages over energy, so counts and shares are approximate.", "A shell's centre is the mean energy of the middle 80% of its filled states, over all its element's atoms, and its marks are the means around their 10% and 90% points. Its count includes its share of the bonds, so a formally empty shell has one too.", "What a shell has below the lowest energy that is counted, as in the 2s bands of N, O and F, is left out, so its count can be short.", "In our tests against measurement (in arXiv:1505.05245 and arXiv:2007.11150), r²SCAN put the d states of Zn and Cd 1.6 to 3.2 eV too high.", "Energies are from the Fermi level, and states are counted down to −12 eV, or −17 for Zn 3d. A shell may have gaps between its marks, so its centre is a mean and needn't be a level. Weight in a distant band can pull a mark far out, and the centre too.", "Densities of states are of both spins, and are converged to about 5%, except beside narrow peaks and in dips. Those at the Fermi level are averaged over about 0.1 eV, so beside a steep edge they take in its tail.", "The rest of the states lies in shells that aren't named, such as most elements' outer s, or in no orbital, as between the atoms. Most metals' empty p shells aren't projected on, so their neighbours' counts and shares take in part of that weight.", "The d shell of Sc is wide enough to take in part of the neighbours' states, so its weight in the filled states and at the Fermi level can be too high."], "structure": {"cell": {"a": 8.988, "b": 5.197, "c": 13.176, "beta": 103.36}, "sites": [["Sc", "8f", 0.0422, 0.0796, 0.8894], ["V", "8f", 0.1082, 0.4132, 0.073], ["V", "8f", 0.2269, 0.4187, 0.4271], ["Zn", "4e", 0, 0.4366, 0.25], ["Zn", "8f", 0.2413, 0.1579, 0.2504], ["N", "4c", 0.25, 0.25, 0], ["N", "8f", 0.0816, 0.2449, 0.5001]], "relaxed_in": "r²SCAN", "starting_structure": "a calculated one from the Open Quantum Materials Database"}, "values": {"filled_shells": {"Sc 3d": {"electrons_per_atom": 1.9, "centre_eV": -2.57, "lower_mark_eV": -6.4, "upper_mark_eV": -0.4}, "V 3d": {"electrons_per_atom": 3.8, "centre_eV": -2.41, "lower_mark_eV": -6.2, "upper_mark_eV": -0.4}, "Zn 3d": {"electrons_per_atom": 9.9, "centre_eV": -7.3, "lower_mark_eV": -7.8, "upper_mark_eV": -6.9}, "N 2p": {"electrons_per_atom": 4.1, "centre_eV": -5.8, "lower_mark_eV": -7.0, "upper_mark_eV": -4.5}}, "states_at_the_fermi_level_per_eV_per_atom": 0.52, "mean_states_per_eV_per_atom_in_ranges_from_the_fermi_level": {"−1.5 to 0 eV": 0.58, "−0.3 to 0 eV": 0.43, "0 to 0.3 eV": 0.63, "0 to 1.5 eV": 0.64}, "shares_at_the_fermi_level_percent": {"V 3d": 69, "Sc 3d": 17, "N 2p": 3, "Zn 3d": 1, "the rest": 9}, "states_at_the_fermi_level_per_eV_per_atom_of_its_element": {"Sc 3d": 0.54, "V 3d": 1.07, "Zn 3d": 0.015, "N 2p": 0.069}}, "ground_state": {"method": "r²SCAN", "program": "our DFT code", "energy_above_hull_meV_per_atom": 66, "magnetic_order": "none"}, "notes_on_the_results": {"notes": ["Within 1.5 eV of the Fermi level the density of states, per eV and atom and averaged over about 0.1 eV, is highest (0.86) at the upper end of that range. Within 1.5 eV of the Fermi level it is lowest (0.39) at −0.20 eV."]}, "run_times": {"this_property": ["Our DFT code, r²SCAN single point with density of states (24 atoms, 8×8×8 k-mesh, 15×15×15 k-mesh for the density of states): 9.1 min on 16 vCPUs (Intel Xeon)."]}}